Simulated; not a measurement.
{"property": "hyperfine couplings of a paramagnetic defect, as ESR and ENDOR would see them", "host": "wurtzite GaN", "formula": "GaN", "defect": "Ru on a site of Ga", "symbol": "Ru_Ga", "charge": -1, "spin_S": "2", "method": "Every coupling is calculated by DFT, and not measured, in the plane-wave PAW program VASP 6.6.1 (a patched build), with the tensors as in Szász, Hornos, Marsman and Gali (Phys. Rev. B 88, 075202). Each is under its method's name: the screened hybrid HSE06; DD-PBE0, an unscreened hybrid with a share of 1/ε∞ = 0.184 of exact exchange (with ε∞ from r²SCAN in our DFT code); the meta-GGA r²SCAN; or the GGA PBEsol. With less exact exchange a trapped carrier tends to spread further. The cell has 156 sites, on r²SCAN's lattice from our DFT code, with one mean-value k-point, a cutoff of 405 eV and the PAW files Ga_d_GW, N and Ru_sv_GW. The starting structure and the spin came from an earlier search over sites, shapes and spins, in r²SCAN and HSE06 in our DFT code. HSE06 relaxed it at that spin, aiming at forces under 0.05 eV/Å. Each method was then made self-consistent at that one structure and spin, from HSE06's orbitals. To show the one k-point's error, which is probably smaller in the hybrids, PBEsol was also run on a 2×2×2 Monkhorst–Pack mesh. The contact term includes VASP's perturbative term for the core's polarisation at N and Ru, which VASP finds with a GGA's potential in every method. It leaves out the frozen core's polarisation at Ga. No zero-field splitting is given, since this method can't give one for spins on heavier atoms or on separate anions. The calculation is scalar-relativistic, with no spin–orbit coupling, and so has no g shift and no orbital term. It has no vibrations either. Nuclear spins, moments and abundances are from EasySpin's table, after Stone (IAEA INDC(NDS)-0658 and 0650).", "lab_check": "For transition-metal guests' own nuclei, the method missed its check against 28 measured couplings: HSE06's median error in a coupling's size was 39%, with 8 within 30%. DD-PBE0's was 39%, r²SCAN's 51% and PBEsol's 48%. Even the 16 d³ and d⁵ ions of V to Fe, which have little orbital moment, were all too small in size in HSE06, by 30 to 57%. The 5 d⁷ and d⁸ ions of Co, Ni and Cu, whose orbital term is left out, were all too large, by 15 to 216%. For nuclei other than transition-metal guests' own, the method passed its check against 73 measured couplings of 45 centres: HSE06's median error in a coupling's size was 7%, with 65 within 30%. DD-PBE0's was 7%, r²SCAN's 10% and PBEsol's 19%. HSE06's median error in 16 measured quadrupole couplings' sizes was 8%, and 58 of 71 centres had the point group of their source's model. Signs weren't checked, and many of the measured values were read from abstracts or from others' tables. Another 8 measured centres have no finished calculation.", "known_error": "In tests in HSE06 on a few centres, the largest coupling of the atom with the most spin changed by up to 7% in a cell twice as large (5 centres, in SiC, AlN, Si₃N₄ and HfO₂), by up to 3% with a higher cutoff and finer grids (9 centres), and by under 1% when relaxed further (10). In the first two of those tests, weaker couplings changed by up to 11% and 6%. All of those were at the Γ point. For five more centres in smaller cells of InGaZnO₄, In₂O₃ and ZnO, three of them at a mean-value point, the higher cutoff and finer grids changed none by over 4%. In narrower gaps the spin reaches further, and the errors are larger: for Se⁺ in Si, in PBEsol, 512 sites on a mesh changed the nearest Si's coupling by about 20%, and a weaker one by over a factor of two. Each PAW file was tested on a few small radicals or free ions, against all-electron X2C in PySCF in the same functional, with the coupling's operator by our own code. Each isotope below has VASP's error in a for the worst test with s-like spin, and for the worst with pure p or d spin, whose a comes from polarisation alone, where there was such a test. Those errors are percentages of the all-electron HSE06 value, and a positive one lies on the side away from zero. With p or d spin, much of r²SCAN's and PBEsol's difference from HSE06 in a is this error in the core's treatment, so b and the atoms' spins compare the functionals more fairly. The field gradients weren't tested in that way. Quadrupole couplings of B, Zn, Ga, Ge and In may be somewhat off. Searching 47 defects again, with three times the random moves, found a state that was over 0.1 eV lower at 5 of their 154 stable charges (3%), all in oxides.", "definitions": "Couplings are for H = S·A·I, with the state's whole spin S, and include the sign of the isotope's magnetic moment. The isotropic part a is the contact term. The axial part b is half of the dipolar principal value of largest size, so an axial tensor has a + 2b along its axis and a − b across it. At g = 2, 28.0 MHz splits a line by 1 mT. Vzz is the electric field gradient's principal value of largest size, and η is |Vxx − Vyy|/|Vzz|. In the methods other than HSE06, b and Vzz are from the principal values whose axes lie nearest to HSE06's. An atom's spin is the net spin, in electrons, of all the space that is nearer to it than to any other atom, so a vacancy's is shared among its neighbours. The parts by angular momentum are those within its PAW sphere, which misses much of a diffuse orbital and can take in some of a neighbour's. Places are in Å from the defect's middle. They and the axes are in the Cartesian frame of the primitive cell below. A small v is a vacancy.", "notes": ["Another state, with S = 1, was relaxed too, and in HSE06 lies 0.05 eV above this one, which is too close to tell which is the ground state.", "Spin lies in the d shell of Ru. Except in high-spin d⁵ and octahedral d³, the missing orbital term can change its couplings by up to a factor of three, or even their sign.", "The quadrupole coupling of Ru may be somewhat off, through its PAW file."], "structure_in_HSE06": {"in_words": "One Ru lies on a 4-fold site of Ga, with 4 N at 2.13 to 2.16 Å.", "atoms_as_element_x_y_z_spin": ["Ru 0.00 0.00 0.00 3.05", "N 0.03 -0.01 2.13 0.15", "N -1.74 -0.99 -0.76 0.16", "N 0.00 2.01 -0.76 0.16", "N 1.76 -1.01 -0.73 0.15"]}, "spin_on_all_atoms_by_element": {"HSE06": {"Ga": 0.18, "N": 0.76, "Ru": 3.05}, "DD-PBE0": {"Ga": 0.2, "N": 0.8, "Ru": 3.0}, "r²SCAN": {"Ga": 0.2, "N": 0.85, "Ru": 2.95}, "PBEsol": {"Ga": 0.27, "N": 0.96, "Ru": 2.77}, "PBEsol on the mesh": {"Ga": 0.27, "N": 0.96, "Ru": 2.77}}, "isotopes": {"¹⁰¹Ru": {"I": "5/2", "γ/2π_MHz/T": -2.195, "Q_barn": 0.46, "natural_abundance_percent": 17.06, "tests_on_radicals": {"with pure d spin": {"all_electron_a_in_HSE06_MHz": 149, "VASP's_error_percent": {"HSE06": 1, "r²SCAN": 4, "PBEsol": 0}}}}, "⁶⁹Ga": {"I": "3/2", "γ/2π_MHz/T": 10.248, "Q_barn": 0.171, "natural_abundance_percent": 60.108, "tests_on_radicals": {"with s-like spin": {"all_electron_a_in_HSE06_MHz": 1783, "VASP's_error_percent": {"HSE06": -1, "r²SCAN": -3, "PBEsol": 0}}, "with pure p spin": {"all_electron_a_in_HSE06_MHz": -310, "VASP's_error_percent": {"HSE06": 22, "r²SCAN": 31, "PBEsol": 5}}, "VASP's_error_in_b_in_HSE06_percent": -2}}, "¹⁴N": {"I": "1", "γ/2π_MHz/T": 3.078, "Q_barn": 0.02044, "natural_abundance_percent": 99.632, "tests_on_radicals": {"with s-like spin": {"all_electron_a_in_HSE06_MHz": 127, "VASP's_error_percent": {"HSE06": 2, "r²SCAN": 13, "PBEsol": 5}}, "with pure p spin": {"all_electron_a_in_HSE06_MHz": 26.2, "VASP's_error_percent": {"HSE06": 6, "r²SCAN": 67, "PBEsol": 22}}, "VASP's_error_in_b_in_HSE06_percent": 3}}}, "about_the_shells": "No symmetry was imposed on the runs. The approximate point group has those of the crystal's operations that keep the nearby atoms within 0.07 Å (0.2 Å in a flexible network, if its bonds match), and the main spins and their couplings within 15%, in HSE06 or on a mesh if one was run. Spins and tensors are averaged over it, since the supercell and its k-point often have less symmetry than the defect. Where they split like nuclei by more than that, the group found is too low. A shell is the nuclei of one element that lie about as far from the defect's middle and whose principal values match within about 5% of the largest, by symmetry or by chance. Its values are their mean, and its place, neighbours and axis are those of one of them. Only the defect's own atoms, those with the most spin and the most strongly coupled are given, and none that lies nearly as close to the defect's image in the next cell. The values are for one frozen structure, whose spin can be gathered on fewer atoms than ESR finds. A real centre that hops or tunnels between like distortions shows their average, and one on another of the host's sites may differ.", "approximate_point_group": "Cs", "shells": [{"nucleus": "¹⁰¹Ru", "count": 1, "role": "the defect's own and the one with the most spin in HSE06", "place_Å": "0.00 0.00 0.00", "neighbours": "4 N at 2.13 to 2.16 Å", "spin_on_each_atom": {"HSE06": 3.052, "DD-PBE0": 2.998, "r²SCAN": 2.95, "PBEsol": 2.767, "PBEsol on the mesh": 2.765}, "spin_in_its_sphere_in_HSE06": {"s": 0.011, "p": 0.062, "d": 2.642, "f": 0.001}, "isotropic_a_MHz": {"HSE06": 63.9, "DD-PBE0": 60.5, "r²SCAN": 68.9, "PBEsol": 35.2, "PBEsol on the mesh": 35.1}, "core's_part_of_a_in_HSE06_MHz": 18.1, "axial_b_MHz": {"HSE06": -8.78, "DD-PBE0": -8.72, "r²SCAN": -7.9, "PBEsol": -8.47, "PBEsol on the mesh": -8.48}, "principal_values_in_HSE06_MHz": [72.9, 72.6, 46.4], "axis_of_b_in_HSE06": "0.68 -0.39 0.63", "quadrupole_coupling_eQVzz/h_MHz": {"HSE06": 228, "DD-PBE0": 226, "r²SCAN": 212, "PBEsol": 217, "PBEsol on the mesh": 216}, "η_in_HSE06": 0.02}, {"nucleus": "⁶⁹Ga", "count": 4, "place_Å": "1.62 -0.93 -2.63", "from_the_nearest_atom_with_the_most_spin_Å": 3.22, "neighbours": "4 N at 1.91 to 1.96 Å", "spin_on_each_atom": {"HSE06": 0.016, "DD-PBE0": 0.017, "r²SCAN": 0.017, "PBEsol": 0.022, "PBEsol on the mesh": 0.022}, "spin_in_its_sphere_in_HSE06": {"s": 0.003, "p": 0.004, "d": 0.005}, "isotropic_a_MHz": {"HSE06": 12.7, "DD-PBE0": 13.8, "r²SCAN": 14.7, "PBEsol": 18.1, "PBEsol on the mesh": 17.7}, "axial_b_MHz": {"HSE06": 0.87, "DD-PBE0": 0.91, "r²SCAN": 0.93, "PBEsol": 1.07, "PBEsol on the mesh": 1.07}, "principal_values_in_HSE06_MHz": [14.4, 12.6, 11.0], "quadrupole_coupling_eQVzz/h_MHz": {"HSE06": -11.0, "DD-PBE0": -10.8, "r²SCAN": -10.4, "PBEsol": -9.74, "PBEsol on the mesh": -9.74}, "η_in_HSE06": 0.17}, {"nucleus": "⁶⁹Ga", "count": 2, "place_Å": "0.02 1.84 2.57", "from_the_nearest_atom_with_the_most_spin_Å": 3.16, "neighbours": "4 N at 1.90 to 1.97 Å", "spin_on_each_atom": {"HSE06": 0.01, "DD-PBE0": 0.011, "r²SCAN": 0.01, "PBEsol": 0.014, "PBEsol on the mesh": 0.014}, "spin_in_its_sphere_in_HSE06": {"s": 0.002, "p": 0.003, "d": 0.004}, "isotropic_a_MHz": {"HSE06": 7.97, "DD-PBE0": 8.78, "r²SCAN": 9.44, "PBEsol": 11.8, "PBEsol on the mesh": 11.6}, "axial_b_MHz": {"HSE06": 0.68, "DD-PBE0": 0.7, "r²SCAN": 0.7, "PBEsol": 0.78, "PBEsol on the mesh": 0.78}, "principal_values_in_HSE06_MHz": [9.34, 7.9, 6.68], "quadrupole_coupling_eQVzz/h_MHz": {"HSE06": -12.8, "DD-PBE0": -12.6, "r²SCAN": -12.3, "PBEsol": -11.7, "PBEsol on the mesh": -11.7}, "η_in_HSE06": 0.22}, {"nucleus": "¹⁴N", "count": 1, "place_Å": "1.76 -1.01 -0.73", "from_the_nearest_atom_with_the_most_spin_Å": 2.16, "neighbours": "3 Ga at 1.89 to 1.91 Å and 1 Ru at 2.16 Å", "spin_on_each_atom": {"HSE06": 0.155, "DD-PBE0": 0.161, "r²SCAN": 0.17, "PBEsol": 0.184, "PBEsol on the mesh": 0.184}, "spin_in_its_sphere_in_HSE06": {"s": 0.008, "p": 0.077}, "isotropic_a_MHz": {"HSE06": 5.11, "DD-PBE0": 5.01, "r²SCAN": 6.95, "PBEsol": 4.58, "PBEsol on the mesh": 4.61}, "core's_part_of_a_in_HSE06_MHz": -1.5, "axial_b_MHz": {"HSE06": 0.8, "DD-PBE0": 0.84, "r²SCAN": 0.93, "PBEsol": 0.93, "PBEsol on the mesh": 0.92}, "principal_values_in_HSE06_MHz": [6.72, 4.64, 3.99], "axis_of_b_in_HSE06": "0.80 -0.46 -0.37", "quadrupole_coupling_eQVzz/h_MHz": {"HSE06": -0.91, "DD-PBE0": -0.88, "r²SCAN": -0.87, "PBEsol": -0.68, "PBEsol on the mesh": -0.68}, "η_in_HSE06": 0.52}, {"nucleus": "¹⁴N", "count": 2, "place_Å": "0.00 2.01 -0.76", "from_the_nearest_atom_with_the_most_spin_Å": 2.15, "neighbours": "3 Ga at 1.90 Å and 1 Ru at 2.15 Å", "spin_on_each_atom": {"HSE06": 0.159, "DD-PBE0": 0.165, "r²SCAN": 0.175, "PBEsol": 0.189, "PBEsol on the mesh": 0.189}, "spin_in_its_sphere_in_HSE06": {"s": 0.007, "p": 0.079}, "isotropic_a_MHz": {"HSE06": 4.83, "DD-PBE0": 4.72, "r²SCAN": 6.7, "PBEsol": 4.23, "PBEsol on the mesh": 4.28}, "core's_part_of_a_in_HSE06_MHz": -1.54, "axial_b_MHz": {"HSE06": 0.76, "DD-PBE0": 0.8, "r²SCAN": 0.88, "PBEsol": 0.88, "PBEsol on the mesh": 0.88}, "principal_values_in_HSE06_MHz": [6.35, 4.54, 3.61], "axis_of_b_in_HSE06": "0.04 0.95 -0.31", "quadrupole_coupling_eQVzz/h_MHz": {"HSE06": -0.93, "DD-PBE0": -0.9, "r²SCAN": -0.9, "PBEsol": -0.71, "PBEsol on the mesh": -0.71}, "η_in_HSE06": 0.31}, {"nucleus": "⁶⁹Ga", "count": 1, "place_Å": "0.02 0.00 -5.22", "from_the_nearest_atom_with_the_most_spin_Å": 5.22, "neighbours": "4 N at 1.95 Å", "spin_on_each_atom": {"HSE06": 0.003, "DD-PBE0": 0.003, "r²SCAN": 0.003, "PBEsol": 0.004, "PBEsol on the mesh": 0.004}, "spin_in_its_sphere_in_HSE06": {"s": 0.001, "p": 0.002}, "isotropic_a_MHz": {"HSE06": 4.94, "DD-PBE0": 5.55, "r²SCAN": 6.79, "PBEsol": 8.96, "PBEsol on the mesh": 7.62}, "axial_b_MHz": {"HSE06": 0.38, "DD-PBE0": 0.4, "r²SCAN": 0.41, "PBEsol": 0.44, "PBEsol on the mesh": 0.44}, "principal_values_in_HSE06_MHz": [5.7, 4.56, 4.55], "axis_of_b_in_HSE06": "-0.02 0.01 1.00", "quadrupole_coupling_eQVzz/h_MHz": {"HSE06": -0.61, "DD-PBE0": -0.63, "r²SCAN": -0.48, "PBEsol": -0.73, "PBEsol on the mesh": -0.67}}, {"nucleus": "¹⁴N", "count": 1, "place_Å": "0.03 -0.01 2.13", "from_the_nearest_atom_with_the_most_spin_Å": 2.13, "neighbours": "3 Ga at 1.90 Å and 1 Ru at 2.13 Å", "spin_on_each_atom": {"HSE06": 0.155, "DD-PBE0": 0.161, "r²SCAN": 0.169, "PBEsol": 0.185, "PBEsol on the mesh": 0.184}, "spin_in_its_sphere_in_HSE06": {"s": 0.006, "p": 0.068}, "isotropic_a_MHz": {"HSE06": 3.98, "DD-PBE0": 3.87, "r²SCAN": 5.74, "PBEsol": 3.37, "PBEsol on the mesh": 3.32}, "core's_part_of_a_in_HSE06_MHz": -1.36, "axial_b_MHz": {"HSE06": 0.64, "DD-PBE0": 0.67, "r²SCAN": 0.75, "PBEsol": 0.76, "PBEsol on the mesh": 0.74}, "principal_values_in_HSE06_MHz": [5.26, 3.83, 2.85], "axis_of_b_in_HSE06": "-0.05 0.03 1.00", "quadrupole_coupling_eQVzz/h_MHz": {"HSE06": -0.98, "DD-PBE0": -0.95, "r²SCAN": -0.96, "PBEsol": -0.79, "PBEsol on the mesh": -0.76}, "η_in_HSE06": 0.45}, {"nucleus": "⁶⁹Ga", "count": 2, "place_Å": "0.02 1.86 -2.65", "from_the_nearest_atom_with_the_most_spin_Å": 3.24, "neighbours": "4 N at 1.90 to 1.96 Å", "spin_on_each_atom": {"HSE06": 0.008, "DD-PBE0": 0.009, "r²SCAN": 0.009, "PBEsol": 0.012, "PBEsol on the mesh": 0.012}, "spin_in_its_sphere_in_HSE06": {"s": 0.001, "p": 0.002, "d": 0.004}, "isotropic_a_MHz": {"HSE06": 3.47, "DD-PBE0": 3.99, "r²SCAN": 3.38, "PBEsol": 5.56, "PBEsol on the mesh": 6.31}, "axial_b_MHz": {"HSE06": -0.55, "DD-PBE0": -0.57, "r²SCAN": -0.57, "PBEsol": -0.67, "PBEsol on the mesh": -0.66}, "principal_values_in_HSE06_MHz": [4.43, 3.61, 2.37], "axis_of_b_in_HSE06": "1.00 0.00 0.04", "quadrupole_coupling_eQVzz/h_MHz": {"HSE06": -11.0, "DD-PBE0": -10.8, "r²SCAN": -10.5, "PBEsol": -10.2, "PBEsol on the mesh": -10.1}, "η_in_HSE06": 0.2}], "agreement_between_methods": {"about": "Each is against HSE06. The overlap is 1 − Σ|s − s′|/Σ(|s| + |s′|) over all atoms, and is 1 where their spins are the same. The counts and the mean are over the shells above that have a principal value of 5 MHz or more in HSE06, and the mean is of the changes' sizes, in the principal value whose axis lies nearest to that of HSE06's largest.", "DD-PBE0": {"overlap_of_the_atoms'_spins": 0.99, "shells_with_the_same_sign_of_a": "7 of 7", "same_strongest_shell": true, "mean_change_in_the_largest_principal_value_percent": 5}, "r²SCAN": {"overlap_of_the_atoms'_spins": 0.97, "shells_with_the_same_sign_of_a": "7 of 7", "same_strongest_shell": true, "mean_change_in_the_largest_principal_value_percent": 25}, "PBEsol": {"overlap_of_the_atoms'_spins": 0.93, "shells_with_the_same_sign_of_a": "7 of 7", "same_strongest_shell": true, "mean_change_in_the_largest_principal_value_percent": 30}}, "host_crystal": {"space_group": "P6_3mc", "primitive_cell_Å": ["3.1839 0.0000 0.0000", "-1.5920 2.7574 0.0000", "0.0000 0.0000 5.1846"], "supercell_matrix": [[3, -1, 1], [-2, -3, 2], [1, -2, -2]], "nearest_image_Å": 12.6}, "run_times": ["a rough start in PBEsol or PBEsol+U, an HSE06 relaxation, and the couplings in HSE06 and then in the three other methods, and in PBEsol on a mesh, in VASP (156 atoms): 21,628 s on 32 vCPUs (AMD EPYC).", "a rough start in PBEsol or PBEsol+U and an HSE06 relaxation of the other state, in VASP (156 atoms): 20,532 s on 32 vCPUs (AMD EPYC)."]}